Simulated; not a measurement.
{"formula": "Cd(NH3)2B6O10N2H6", "space_group": "Fdd2", "property": "orbital make-up of the electronic states", "method": {"name": "r²SCAN+rVV10, with Löwdin's projections of the states", "program": "our DFT code", "known_error": "In our tests on 61 crystals, our DFT code and VASP agreed within 0.05 eV on a centre and 1 point on a share nine times in ten, but another choice of orbitals often changes a share by 10 to 60% of itself, and typically moves a centre by 0.1 eV, or by 0.3 for an early metal's d and 0.7 for a metal's p."}, "notes": ["Our DFT code projects the states on free atoms' orbitals, made orthogonal by Löwdin's method, and our own script averages over energy, so counts and shares are approximate.", "A shell's centre is the mean energy of the middle 80% of its filled states, over all its element's atoms, and its marks are the means around their 10% and 90% points. Its count includes its share of the bonds, so a formally empty shell has one too.", "What a shell has below the lowest energy that is counted, as in the 2s bands of N, O and F, is left out, so its count can be short.", "In our tests against measurement (in arXiv:1505.05245 and arXiv:2007.11150), r²SCAN put the d states of Zn and Cd 1.6 to 3.2 eV too high.", "Energies are from the valence-band top, and states are counted down to −12 eV, or −17 for Cd 4d. A shell may have gaps between its marks, so its centre is a mean and needn't be a level. Weight in a distant band can pull a mark far out, and the centre too.", "The shares of the highest filled and the lowest empty state are means over any states that are degenerate with them. Those within 0.3 eV can differ, since a flatter band nearby can outweigh that state.", "The remaining notes are on the crystal's structure and ground state.", "The gap in r²SCAN+rVV10 is typically 20 to 30% too narrow, by our tests."], "caution": "Some of these results are doubtful; see the notes after them.", "structure": {"cell": {"a": 9.636, "b": 23.421, "c": 8.816}, "sites": [["Cd", "8a", 0, 0, 0.0055], ["B", "16b", 0.0237, 0.0694, 0.7021], ["B", "16b", 0.0474, 0.24, 0.9942], ["B", "16b", 0.0923, 0.2758, 0.7367], ["O", "16b", 0, 0.2514, 0.8362], ["O", "16b", 0.0486, 0.0577, 0.5403], ["O", "16b", 0.0775, 0.2703, 0.5839], ["O", "16b", 0.1186, 0.4379, 0.2497], ["O", "16b", 0.1225, 0.0395, 0.8003], ["N", "16b", 0.0073, 0.416, 0.6354], ["N", "16b", 0.0501, 0.1362, 0.7209], ["H", "16b", 0.0169, 0.3385, 0.1586], ["H", "16b", 0.0371, 0.1204, 0.0923], ["H", "16b", 0.042, 0.1501, 0.8312], ["H", "16b", 0.0464, 0.0713, 0.23], ["H", "16b", 0.1018, 0.3992, 0.943], ["H", "16b", 0.1063, 0.4067, 0.6656]], "relaxed_in": "r²SCAN+rVV10", "starting_structure": "a calculated one from the Materials Project"}, "values": {"filled_shells": {"Cd 4d": {"electrons_per_atom": 10.0, "centre_eV": -6.06, "lower_mark_eV": -6.8, "upper_mark_eV": -4.5}, "B 2p": {"electrons_per_atom": 1.1, "centre_eV": -5.35, "lower_mark_eV": -7.8, "upper_mark_eV": -2.5}, "O 2p": {"electrons_per_atom": 4.9, "centre_eV": -3.1, "lower_mark_eV": -7.5, "upper_mark_eV": -0.6}, "N 2p": {"electrons_per_atom": 4.3, "centre_eV": -5.32, "lower_mark_eV": -7.5, "upper_mark_eV": -1.3}, "H 1s": {"electrons_per_atom": 0.5, "centre_eV": -6.4, "lower_mark_eV": -7.5, "upper_mark_eV": -4.7}}, "shares_within_0.3_eV_of_the_valence_band_top_percent": {"O 2p": 90, "N 2p": 6, "Cd 4d": 1, "B 2p": 1, "the rest": 2}, "shares_within_0.3_eV_of_the_conduction_band_bottom_percent": {"H 1s": 26, "O 2p": 4, "N 2p": 2, "B 2p": 2, "the rest": 65}, "shares_of_the_highest_filled_state_percent": {"O 2p": 93, "N 2p": 5, "the rest": 1}, "shares_of_the_lowest_empty_state_percent": {"H 1s": 27, "O 2p": 3, "N 2p": 2, "B 2p": 2, "the rest": 66}}, "ground_state": {"method": "r²SCAN+rVV10", "program": "our DFT code", "energy_above_hull_meV_per_atom": 0, "magnetic_order": "none"}, "notes_on_the_results": {"notes": ["The rest of the states lies in shells that aren't named, such as most elements' outer s, or in no orbital, as between the atoms. At the conduction-band bottom it is so large that the named shells are a poor description. Most metals' empty p shells aren't projected on, so their neighbours' counts and shares take in part of that weight."]}, "run_times": {"this_property": ["Our DFT code, r²SCAN+rVV10 single point with density of states (66 atoms, 4×4×4 k-mesh, 9×9×9 k-mesh for the density of states): 3.8 min on 16 vCPUs (AMD EPYC)."]}}